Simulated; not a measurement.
{"material": "amorphous SiO₂/largely crystalline HfO₂ with an oxide layer of Sm, at 3.6×10¹⁴ cations/cm²", "family": "thinner and thicker dipole layers between amorphous silica and largely crystalline hafnia", "design": {"dopant": "Sm", "codopant": null, "share": 50, "cations": 4}, "added_cations_1e14_per_cm2": {"Sm": 3.63}, "method": "Learned potentials made this structure. NEP89 quenched the two films, and PET-MAD relaxed them, and then, with every mass set to 25 u, melted the middle of the stack at 5000 K, held it at 3200 K for 4.5 ps, cooled it to 1400 K in 9 ps and then to 100 K, and relaxed it. r²SCAN in our DFT code at 500 eV (PAW, Γ point, dipole correction) then relaxed it for up to 12 steps, towards 0.12 eV/Å. Atoms tagged 0 stayed where the potentials put them, and those tagged 2 moved as one body. The undoped stacks' and crystalline oxides' values were calculated beforehand in our DFT code, with the same PAW files. A threshold shift is the vacuum step of a blank, which is the same stack with a layer of HfO₂, less this stack's. The learned potential is poor for open 4f shells, so it melted Y in place of Sm, and only the DFT relaxation tells the two apart. There Sm is trivalent, with its 4f electrons held in the core, so their levels are left out of the gap. The blank's layer has as many cations as this one. What HSE06 adds to the blank is taken from a blank with eight. No cell was tested for whether bonds still join the silica to the hafnia.", "check_against_measurements": "At this dose the method failed its check. With La, Al and Y, mean shifts from the blank were 0.165 V off, where predicting no shift gives 0.166, though the three came out in the measured order. From the stack with no layer, which wasn't the check's zero, they were 0.05 V off. The measured values were interpolated or scaled from other doses, and the other elements and quantities are unchecked at this one. No measured shift was compared for Sm.", "limits": "There is no silicon channel, gate metal or fixed charge, and the layer was put at the interface by hand. The potentials have no explicit long-range electrostatics. PET-MAD's energies favour large dipoles more than r²SCAN's do, so it probably exaggerates differences between layers. The slab's free faces can set its gap. The melt's height is fixed by an assumed volume for each oxide, which the added thickness mostly repeats.", "note": "This is one small glass. Its step scatters from glass to glass by 0.6 to 1.2 V, depending on the layer, so only the mean of many is a prediction. A state's shares are as our DFT code divides it among the atoms, and another division would give other shares.", "caution": "Some of these results are doubtful; see the notes after them.", "zero_of_the_shifts": "The blank only adds HfO₂ to HfO₂, which should shift nothing, yet its vacuum step lies 0.21 ± 0.05 V from that of the stack with no layer, for an unknown cause. So the zero of these shifts is unsure by about that much, and those from the blank were mostly more negative than the measured ones.", "threshold_shift_of_all_cells_V": {"mean": -0.344, "standard_error": 0.074, "cells": 128, "mean_from_the_stack_with_no_layer": -0.13}, "r2SCAN": {"vacuum_step_hafnia_less_silica_eV": -0.602, "slab_gap_eV": 4.329, "highest_filled_state_shares": {"Si": 0.01, "O": 0.95, "Hf": 0.0, "Sm": 0.04}, "lowest_empty_state_shares": {"Si": 0.0, "O": 0.41, "Hf": 0.59, "Sm": 0.0}, "threshold_shift_V": -0.754, "largest_force_left_eV_per_angstrom": 0.066, "dopants": {"Sm": {"effective_coordination_number": 4.42, "oxygen_bond_angstrom": 2.304, "share_of_its_oxygens_on_Si": 0.82, "share_of_its_oxygens_on_Hf": 0.41}}, "Si_O_Si_bridges": 41, "oxygens_on_one_Si": 14, "O_O_bonds": 0}, "structure_from_the_learned_potentials": {"cell_angstrom": [10.5, 10.5, 28.0], "elements": "Si Si O O O O Si Si O Si Si Si O O Si O O O O O Si Si Si O Si Si O O Si Si O Si O O O O O Si Si O O O O O O O O O O O Si O Si O O O Si O O O Si O O O O O O O O Si Si O O O O O O O O Hf Hf O Hf Hf O O Hf O O Hf Hf O O O Hf O O O O O O O Hf O O Hf Hf Hf Hf O O Hf Hf O O O Hf Hf O O O O O O Hf O O Hf Hf O O O O Hf O O Hf O O O Hf O Hf O O Sm Sm O Sm O O Sm O O", "tags": "0101000101110111110101010110000011101111000110111011010110100001100110101222221122222221122112121212111111122221122122211121221212122111112211111111111111", "positions_angstrom": [[0.085, 1.847, 6.32], [1.047, 8.111, 9.31], [5.733, 1.923, 8.982], [3.501, 2.239, 12.52], [9.48, 2.924, 5.688], [9.494, 8.159, 6.26], [8.336, 3.964, 6.315], [0.702, 10.227, 11.353], [6.788, 7.422, 6.03], [3.248, 1.569, 11.074], [6.834, 2.067, 10.22], [5.059, 0.654, 15.303], [6.843, 3.628, 5.741], [1.342, 0.95, 14.651], [5.246, 9.57, 10.621], [5.49, 5.094, 13.678], [1.885, 8.906, 15.129], [9.703, 10.432, 10.694], [8.656, 5.58, 6.211], [8.182, 5.702, 10.193], [0.212, 9.227, 6.611], [9.256, 4.285, 14.019], [4.4, 2.756, 8.587], [0.247, 3.698, 14.136], [8.275, 7.118, 6.692], [8.845, 7.038, 9.698], [1.364, 8.919, 10.654], [4.267, 8.167, 5.248], [3.259, 9.254, 5.999], [3.869, 7.798, 8.367], [1.657, 8.867, 5.887], [5.261, 3.991, 6.002], [4.412, 9.683, 15.36], [2.824, 4.118, 17.032], [0.268, 5.955, 18.811], [4.216, 2.88, 5.377], [4.092, 0.22, 10.587], [6.59, 9.667, 13.297], [1.639, 7.262, 15.22], [3.533, 2.806, 9.98], [1.594, 2.156, 5.771], [10.28, 0.24, 6.124], [2.362, 7.375, 8.795], [4.739, 8.284, 9.702], [0.481, 9.754, 12.895], [8.092, 7.309, 8.312], [8.244, 1.676, 9.462], [1.666, 1.014, 11.118], [7.232, 3.555, 10.972], [3.715, 9.208, 7.569], [8.636, 4.404, 10.995], [8.598, 8.109, 10.901], [5.203, 6.975, 5.927], [9.092, 4.94, 12.456], [8.313, 3.641, 7.896], [5.436, 9.154, 12.224], [8.263, 9.714, 10.971], [0.012, 2.103, 7.921], [10.442, 6.944, 9.494], [4.516, 6.73, 7.367], [3.172, 1.799, 6.048], [5.078, 5.465, 5.302], [3.427, 1.845, 7.659], [9.015, 5.645, 15.007], [9.773, 3.626, 10.1], [3.462, 0.288, 5.491], [4.916, 3.97, 7.614], [5.523, 0.853, 16.882], [6.844, 9.85, 10.139], [9.313, 2.744, 8.789], [0.811, 9.971, 14.503], [0.502, 9.185, 8.229], [0.114, 0.842, 17.119], [4.252, 4.232, 20.939], [1.776, 2.477, 22.697], [4.585, 5.982, 22.75], [9.835, 2.475, 22.751], [1.776, 5.98, 22.697], [4.311, 2.11, 15.156], [9.412, 5.8, 17.183], [3.142, 9.479, 21.224], [7.025, 9.481, 22.695], [5.73, 7.728, 22.325], [0.478, 4.224, 22.326], [4.252, 0.73, 20.94], [1.725, 7.73, 20.738], [0.478, 7.726, 22.325], [5.565, 7.25, 16.704], [8.119, 9.502, 19.007], [0.481, 0.725, 22.326], [8.393, 9.478, 21.223], [8.124, 0.792, 17.098], [5.332, 4.233, 17.076], [9.505, 0.726, 20.939], [4.157, 2.546, 17.419], [6.975, 7.726, 20.738], [2.968, 0.755, 17.236], [1.776, 9.477, 22.697], [0.112, 4.089, 17.042], [7.026, 5.981, 22.698], [8.115, 2.424, 19.114], [2.811, 9.555, 19.132], [6.709, 4.245, 18.625], [0.71, 7.026, 16.597], [8.434, 7.735, 17.046], [1.474, 7.605, 18.635], [1.46, 4.194, 18.611], [3.141, 5.981, 21.224], [5.728, 0.728, 22.326], [4.584, 9.478, 22.75], [7.023, 2.477, 22.695], [4.03, 9.481, 17.386], [9.345, 9.654, 17.212], [9.836, 5.976, 22.748], [1.725, 4.228, 20.74], [9.864, 9.44, 15.172], [8.392, 2.475, 21.225], [8.392, 5.976, 21.223], [4.582, 2.482, 22.752], [5.635, 9.387, 18.576], [2.862, 2.512, 19.07], [0.355, 9.29, 18.506], [9.502, 4.224, 20.94], [5.6, 2.431, 18.859], [3.142, 2.481, 21.223], [6.975, 0.728, 20.739], [0.329, 2.479, 19.003], [5.727, 4.23, 22.327], [9.422, 2.482, 17.536], [6.972, 4.23, 20.741], [5.562, 6.006, 18.893], [1.725, 0.731, 20.739], [9.503, 7.727, 20.936], [6.828, 7.623, 18.454], [8.104, 5.98, 18.961], [8.124, 4.141, 17.194], [6.784, 0.703, 18.619], [2.839, 5.851, 19.057], [4.254, 7.73, 20.937], [9.835, 9.476, 22.75], [1.501, 0.716, 18.633], [3.087, 7.748, 17.443], [4.107, 5.886, 17.4], [3.09, 6.472, 15.262], [6.272, 1.451, 11.575], [9.19, 7.6, 13.925], [6.074, 3.063, 13.237], [0.697, 6.971, 13.953], [5.155, 6.963, 14.471], [8.007, 9.961, 12.554], [6.923, 8.35, 14.176], [2.17, 2.784, 14.243], [6.198, 0.546, 14.134], [8.034, 3.244, 14.131]]}, "structure_after_r2SCAN": {"cell_angstrom": [10.5, 10.5, 28.0], "elements": "Si Si O O O O Si Si O Si Si Si O O Si O O O O O Si Si Si O Si Si O O Si Si O Si O O O O O Si Si O O O O O O O O O O O Si O Si O O O Si O O O Si O O O O O O O O Si Si O O O O O O O O Hf Hf O Hf Hf O O Hf O O Hf Hf O O O Hf O O O O O O O Hf O O Hf Hf Hf Hf O O Hf Hf O O O Hf Hf O O O O O O Hf O O Hf Hf O O O O Hf O O Hf O O O Hf O Hf O O Sm Sm O Sm O O Sm O O", "tags": "0101000101110111110101010110000011101111000110111011010110100001100110101222221122222221122112121212111111122221122122211121221212122111112211111111111111", "positions_angstrom": [[0.085, 1.847, 6.32], [1.023, 8.062, 9.27], [5.733, 1.923, 8.982], [3.552, 2.042, 12.504], [9.48, 2.924, 5.688], [9.494, 8.159, 6.26], [8.336, 3.964, 6.315], [0.697, 10.102, 11.372], [6.788, 7.422, 6.03], [3.255, 1.445, 11.042], [6.862, 1.981, 10.166], [4.922, 0.094, 15.177], [6.843, 3.628, 5.741], [1.237, 0.533, 14.688], [5.298, 9.484, 10.58], [5.413, 4.778, 13.574], [1.761, 8.405, 15.087], [9.699, 10.384, 10.735], [8.656, 5.58, 6.211], [8.146, 5.663, 10.181], [0.212, 9.227, 6.611], [9.151, 3.903, 13.89], [4.4, 2.756, 8.587], [0.148, 3.367, 13.837], [8.275, 7.118, 6.692], [8.862, 6.963, 9.662], [1.339, 8.82, 10.628], [4.267, 8.167, 5.248], [3.259, 9.254, 5.999], [3.869, 7.798, 8.367], [1.657, 8.867, 5.887], [5.261, 3.991, 6.002], [4.284, 9.127, 15.107], [2.595, 3.413, 16.732], [0.07, 5.288, 18.612], [4.216, 2.88, 5.377], [4.135, 0.128, 10.534], [6.603, 9.33, 13.254], [1.476, 6.749, 15.087], [3.523, 2.723, 9.984], [1.594, 2.156, 5.771], [10.28, 0.24, 6.124], [2.362, 7.375, 8.795], [4.769, 8.211, 9.673], [0.479, 9.472, 12.847], [8.092, 7.309, 8.312], [8.268, 1.621, 9.392], [1.679, 0.879, 11.137], [7.15, 3.479, 10.852], [3.715, 9.208, 7.569], [8.53, 4.32, 10.944], [8.692, 8.004, 10.9], [5.203, 6.975, 5.927], [8.92, 4.792, 12.439], [8.313, 3.641, 7.896], [5.446, 8.956, 12.141], [8.292, 9.608, 10.981], [0.012, 2.103, 7.921], [10.447, 6.853, 9.393], [4.516, 6.73, 7.367], [3.172, 1.799, 6.048], [5.078, 5.465, 5.302], [3.427, 1.845, 7.659], [8.916, 5.192, 14.915], [9.744, 3.602, 10.109], [3.462, 0.288, 5.491], [4.916, 3.97, 7.614], [5.316, 0.184, 16.767], [6.904, 9.695, 10.097], [9.313, 2.744, 8.789], [0.72, 9.545, 14.478], [0.502, 9.185, 8.229], [-0.097, 0.182, 16.96], [4.018, 3.557, 20.73], [1.541, 1.802, 22.488], [4.35, 5.307, 22.542], [9.6, 1.8, 22.543], [1.542, 5.304, 22.489], [4.207, 1.551, 15.071], [9.201, 5.181, 17.016], [2.907, 8.804, 21.015], [6.79, 8.805, 22.487], [5.495, 7.053, 22.117], [0.244, 3.549, 22.118], [4.018, 0.055, 20.731], [1.49, 7.054, 20.53], [0.243, 7.05, 22.117], [5.301, 6.778, 16.53], [7.906, 8.858, 18.821], [0.246, 0.05, 22.118], [8.158, 8.803, 21.015], [7.914, 0.13, 16.892], [5.115, 3.582, 16.886], [9.27, 0.051, 20.73], [3.966, 1.882, 17.277], [6.74, 7.05, 20.53], [2.793, 0.086, 17.067], [1.541, 8.802, 22.488], [-0.096, 3.438, 16.804], [6.792, 5.305, 22.49], [7.908, 1.763, 18.902], [2.606, 8.885, 18.923], [6.499, 3.612, 18.42], [0.515, 6.446, 16.418], [8.218, 7.101, 16.899], [1.265, 6.955, 18.439], [1.246, 3.532, 18.378], [2.907, 5.306, 21.016], [5.493, 0.053, 22.118], [4.349, 8.803, 22.542], [6.788, 1.802, 22.487], [3.856, 8.806, 17.187], [9.141, 8.999, 17.024], [9.601, 5.301, 22.54], [1.49, 3.553, 20.532], [9.761, 8.911, 15.017], [8.157, 1.8, 21.016], [8.158, 5.301, 21.015], [4.347, 1.806, 22.543], [5.413, 8.748, 18.434], [2.636, 1.868, 18.867], [0.144, 8.63, 18.323], [9.268, 3.549, 20.731], [5.4, 1.793, 18.694], [2.908, 1.805, 21.015], [6.74, 0.052, 20.531], [0.114, 1.838, 18.788], [5.492, 3.554, 22.119], [9.211, 1.831, 17.331], [6.738, 3.554, 20.532], [5.357, 5.381, 18.632], [1.49, 0.055, 20.53], [9.269, 7.052, 20.728], [6.618, 7.006, 18.276], [7.884, 5.328, 18.784], [7.916, 3.511, 16.999], [6.592, 0.053, 18.437], [2.645, 5.147, 18.804], [4.019, 7.055, 20.729], [9.6, 8.8, 22.542], [1.3, 0.049, 18.43], [2.878, 7.097, 17.278], [3.904, 5.256, 17.142], [2.883, 5.878, 15.116], [6.384, 1.251, 11.494], [9.086, 7.101, 13.556], [5.894, 2.671, 13.289], [0.651, 6.525, 13.737], [4.917, 6.702, 14.228], [8.008, 9.725, 12.566], [6.881, 7.97, 14.056], [2.054, 2.491, 14.304], [6.163, 0.141, 14.129], [8.006, 2.805, 13.981]]}, "notes_on_the_results": {"known_limit": "Where our DFT code holds a lanthanide's 4f shell in the core, it uses pslibrary's PAW files with an added f projector. That projector was set by agreement with VASP, so a repeat in VASP isn't wholly independent. "}, "run_times": ["melt and quench of 2 cells with the learned potential PET-MAD, 64 runs (154 atoms): 2,962 to 6,970 s each on 4 vCPUs (AMD EPYC).", "r²SCAN relaxation in our DFT code, 128 runs (154 atoms): 125 to 928 s each on 16 vCPUs (AMD EPYC, Intel Xeon).", "HSE06 single point in our DFT code, 4 runs (154 atoms): 391 to 704 s each on 16 vCPUs (AMD EPYC, Intel Xeon)."]}